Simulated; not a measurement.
{"title": "OH* + H* → O* + H₂(g), at two neighbouring top atoms (Al–OH and Al–H) on otherwise H-covered AlN(0001)", "sort": "elimination from an adsorbed fragment", "process": "epitaxy on AlN from the vapour, or its doping, pretreatment or contamination", "equation": "OH* + H* → O* + H₂(g)", "surface": "H-covered AlN(0001): the face that ends in Al. Three top atoms in four bear H, except at the reacting site. The site is two neighbouring top atoms (Al and Al), of which the first bears OH and the second H. In the equation, * marks a group on the surface.", "series": [{"series": "elimination from an adsorbed fragment, as the reaction changes (crystal: AlN; face: (0001); cover of the other sites: H; site: two neighbouring top atoms)", "what_changes": "the reaction", "here": "OH* + H* → O* + H₂(g), at two neighbouring top atoms (Al–OH and Al–H), with one top atom in four uncovered"}, {"series": "elimination from an adsorbed fragment, as the crystal changes (reaction: OH* + H* → O* + H₂(g); face: (0001); cover of the other sites: H; site: two neighbouring top atoms)", "what_changes": "the crystal", "here": "AlN, at two neighbouring top atoms (Al–OH and Al–H), with one top atom in four uncovered"}], "method": {"slab": "The slab has 8 atomic layers, and was built at the bulk's r²SCAN+rVV10 lattice constants. Its lowest two layers are held, as is the underside's ending of H on three dangling bonds in four and BF₃ on the fourth. The top's reconstruction and cover were chosen, and weren't tested against others. For this record DFT relaxed all but the 45 held atoms of the slab's 127 (Al₄₈B₃N₄₈H₁₈OF₉), in a periodic cell of 10.75 by 10.75 Å at 120° (1.00 nm²) that is 25 Å high.", "dft": "Plane-wave PAW DFT in our DFT code, with a cutoff of 570 eV (around which the plane waves fade out), a 2×2 mesh of k-points shifted from Γ by 0.5 and 0.5 of a step, Gaussian smearing of 0.02 eV and a dipole correction. Each gas is one molecule in a box, at the same cutoff. Structures were converged on r²SCAN+rVV10's own forces, to 0.03 eV/Å unless a doubt says otherwise, by our optimiser, in which a learned potential only chooses the next point. Each energy is then a single point with a search for lower electronic states, magnetic ones included. The values in HSE06-D3(BJ), rev-vdW-DF2, RPBE and ωB97M-V are such single points on r²SCAN+rVV10's structures, and not those methods' own minima or saddles. RPBE has no dispersion term, so can put a state that dispersion binds, as it does a large adsorbed molecule, far too high.", "search": "Paths were searched with the potential PET-MAD (PET-MAD-S 1.6, learned from r²SCAN without spin), with D3(BJ) added. From 2 choices of reacting atoms it relaxed 95 poses with the bonds half made, tried to climb from 2 of them to saddles, and drove the bonds from 10 other starts, and found 12 paths, repeats included. The choices were of these sorts: the group's H leaves with the other site's H; the group's H leaves with the other site's H, and its O atom bonds to that site. 3 of the lowest paths were then tried in DFT. The record gives one that runs downhill from the gas if there is one, and otherwise the lowest, preferring those without side reactions. Each saddle has a negative curvature in DFT, and was followed down on both sides. A lower path, or another reaction altogether, may exist.", "zero_point_terms": "They are harmonic, from the vibrations of 8 atoms at and around the reacting bonds, with all the others held. Each is for r²SCAN+rVV10's own states, and needn't suit a method whose value is between others."}, "known_errors": ["This sort of step hasn't been checked against measurements. Where 17 of our saddles' energies from the gas were set against experiments, mostly for small molecules on silicon and metals, r²SCAN+rVV10 was off by 0.38 eV on average (70% of their mean size), and too low in 16. On the same structures the error was 0.30 eV (55%) in rev-vdW-DF2, 0.28 eV (51%) in RPBE.", "In 94 random steps of this kind, a second search with two to four times the tries found a path more than 0.1 eV lower, or one with no barrier, in 6, where barriers averaged 1.0 eV. Six slower ones hadn't ended, and neither search can find a mechanism that wasn't among its routes.", "On our structures, mostly of non-metals, VASP's single points repeated 133 of r²SCAN+rVV10's barriers to 0.008 eV on average (1% of their mean size), and 159 reaction energies to 0.012 eV (1%). A finer k-mesh moved such values by under 0.01 eV on average (under 1%), and by 0.17 eV at most.", "Energies are electronic ones, extrapolated to no smearing, with no zero-point, thermal or entropy terms and no spin–orbit coupling. They hold for this slab and coverage, and the slab's size wasn't varied for this case."], "doubts": ["Some of these results are doubtful; see the notes after them."], "reacting_bonds": {"site_and_mechanism": "the group's H leaves with the other site's H, and its O atom bonds to that site", "bonds_to_form": ["H127–H125", "O126–Al3"], "bonds_to_break": ["O126–H127", "Al3–H125"]}, "outcome": "One saddle was found on the path.", "values": [{"quantity": "barrier", "definition": "The energy of the saddle less that of the surface before the step.", "eV": {"r²SCAN+rVV10": 0.73, "HSE06-D3(BJ)": 0.83, "rev-vdW-DF2": 0.7, "RPBE": 0.72, "ωB97M-V": 0.93}, "agreement": "The slab's 4 methods with dispersion span 0.23 eV, or 32% of r²SCAN+rVV10's value.", "zero_point_term_to_add_eV": {"r²SCAN+rVV10": -0.08}}, {"quantity": "reverse barrier", "definition": "The energy of the saddle less that of the path's end.", "eV": {"r²SCAN+rVV10": 0.39, "HSE06-D3(BJ)": 0.4, "rev-vdW-DF2": 0.39, "RPBE": 0.42, "ωB97M-V": 0.51}, "agreement": "The slab's 4 methods with dispersion span 0.12 eV, or 31% of r²SCAN+rVV10's value.", "zero_point_term_to_add_eV": {"r²SCAN+rVV10": 0.02}}, {"quantity": "reaction energy", "definition": "The energy of the products apart less that of the surface before the step. It's negative where the step releases energy. The surface after was relaxed from this path's end, and may not be in its lowest form.", "eV": {"r²SCAN+rVV10": 0.51, "HSE06-D3(BJ)": 0.64, "rev-vdW-DF2": 0.41, "RPBE": 0.22, "ωB97M-V": 0.6}, "agreement": "The slab's 4 methods with dispersion agree on the sign, and span 0.23 eV, or 45% of r²SCAN+rVV10's value. RPBE, without dispersion, has the same sign as r²SCAN+rVV10.", "zero_point_term_to_add_eV": {"r²SCAN+rVV10": -0.22}}, {"quantity": "reaction energy before anything leaves", "definition": "The energy of the path's end less that of the surface before the step.", "eV": {"r²SCAN+rVV10": 0.34, "HSE06-D3(BJ)": 0.43, "rev-vdW-DF2": 0.31, "RPBE": 0.3, "ωB97M-V": 0.42}, "agreement": "The slab's 4 methods with dispersion agree on the sign, and span 0.12 eV, or 35% of r²SCAN+rVV10's value. RPBE, without dispersion, has the same sign as r²SCAN+rVV10.", "zero_point_term_to_add_eV": {"r²SCAN+rVV10": -0.1}}, {"quantity": "desorption energy of what leaves", "definition": "The energy of the products apart less that of the path's end. It includes the surface's relaxation afterwards, and no barrier to it was searched for.", "eV": {"r²SCAN+rVV10": 0.17, "HSE06-D3(BJ)": 0.21, "rev-vdW-DF2": 0.11, "RPBE": -0.08, "ωB97M-V": 0.18}, "agreement": "The slab's 4 methods with dispersion agree on the sign, and span 0.10 eV, or 59% of r²SCAN+rVV10's value. RPBE, without dispersion, has the opposite sign to r²SCAN+rVV10.", "zero_point_term_to_add_eV": {"r²SCAN+rVV10": -0.12}}], "rate_constants": {"about": "log₁₀ of rates in s⁻¹ over one saddle at one site, by harmonic transition-state theory. Each takes its method's energies, and r²SCAN+rVV10's quantum vibrations of the atoms that the zero-point terms cover, with those under 50 cm⁻¹ raised to that. The spread is that of the methods with dispersion. It isn't the whole error, since tunnelling, other paths, anharmonic motion and the other atoms' entropy are left out. None is given where a barrier is too low for the theory, or from a molecule that the method binds by under 3kT. They haven't been checked against measurements, and aren't rates of growth or etching.", "tables": [{"of": "From the surface before the step over the saddle.", "rates": [{"celsius": 1100, "log10_per_second": {"r²SCAN+rVV10": 10.4, "HSE06-D3(BJ)": 10.1, "rev-vdW-DF2": 10.6, "RPBE": 10.5, "ωB97M-V": 9.7}, "spread_in_decades": 0.9}, {"celsius": 1350, "log10_per_second": {"r²SCAN+rVV10": 10.8, "HSE06-D3(BJ)": 10.5, "rev-vdW-DF2": 10.9, "RPBE": 10.9, "ωB97M-V": 10.2}, "spread_in_decades": 0.7}, {"celsius": 1600, "log10_per_second": {"r²SCAN+rVV10": 11.1, "HSE06-D3(BJ)": 10.8, "rev-vdW-DF2": 11.2, "RPBE": 11.1, "ωB97M-V": 10.6}, "spread_in_decades": 0.6}]}]}, "notes": ["A separate search over sites and conformers found no product of this equation alone that lies more than 0.05 eV below this path's."], "states": {"about": "All of these are r²SCAN+rVV10's, unless a key names another method. An atom's number is its place in the cell, and a bonded neighbour is any atom within about 1.3 times the sum of the covalent radii, which at a saddle can be a mere contact. Energies count from the surface before the step, with any arriving gas far away. An imaginary wavenumber is from DFT's curvature along a direction that the optimiser's model gave, so its size is a lower limit. Stiff vibrations are the harmonic ones above 1300 cm⁻¹, of the atoms around the reacting bonds alone. A slab's gap and edges are those of the whole thin slab at its k-points, surface states and underside included, so they aren't the material's own. Those points omit Γ, so they can overstate even the slab's gap, and serve only to compare states. Where a molecule has no bound empty level, its LUMO is a state of its box. The dipole is the whole cell's, and is positive where its positive end is on top.", "in_order": [{"state": "the surface before the step", "is": "a minimum", "energy_eV": 0.0, "lengths_Å": {"H127–H125": 1.92, "O126–Al3": 2.72, "O126–H127": 0.97, "Al3–H125": 1.6}, "stiff_vibrations_per_cm": [1858, 3668], "bonded_neighbours_Å": {"Al3": "H125 1.60, N13 1.91, N15 1.91, N17 1.92", "H125": "Al3 1.60", "O126": "H127 0.97, Al6 1.91, Al1 1.93", "H127": "O126 0.97"}, "bader_charges_e": {"Al3": 2.45, "H125": -0.76, "O126": -1.51, "H127": 0.62}, "gap_eV": {"r²SCAN+rVV10": 4.22, "HSE06-D3(BJ)": 5.0}, "band_edges_from_the_vacuum_eV": {"r²SCAN+rVV10": {"highest_filled": -7.7, "lowest_empty": -3.49}, "HSE06-D3(BJ)": {"highest_filled": -8.21, "lowest_empty": -3.21}}, "dipole_e_Å": -0.01}, {"state": "the path's start", "is": "a minimum", "energy_eV": 0.0, "lengths_Å": {"H127–H125": 1.92, "O126–Al3": 2.72, "O126–H127": 0.97, "Al3–H125": 1.6}}, {"state": "the saddle", "is": "a saddle", "energy_eV": 0.73, "lengths_Å": {"H127–H125": 0.89, "O126–Al3": 2.33, "O126–H127": 1.46, "Al3–H125": 1.79}, "angles_deg": {"O126–H127–H125": 161, "Al3–H125–H127": 80, "H127–O126–Al3": 52, "H125–Al3–O126": 67}, "imaginary_wavenumber_per_cm": 648, "stiff_vibrations_per_cm": [1644, 2451], "bonded_neighbours_Å": {"Al3": "H125 1.79, H127 1.85, N13 1.86, N17 1.87, N15 1.92, O126 2.33", "H125": "H127 0.89, Al3 1.79", "O126": "Al6 1.84, Al1 1.85, Al3 2.33", "H127": "H125 0.89, Al3 1.85"}, "bader_charges_e": {"Al3": 2.5, "H125": -0.4, "O126": -1.59, "H127": 0.3}, "gap_eV": {"r²SCAN+rVV10": 4.21, "HSE06-D3(BJ)": 4.98}, "dipole_e_Å": -0.04}, {"state": "the path's end", "is": "a minimum", "energy_eV": 0.34, "lengths_Å": {"H127–H125": 0.76, "O126–Al3": 1.9, "O126–H127": 2.34, "Al3–H125": 2.26}, "stiff_vibrations_per_cm": [4154], "bonded_neighbours_Å": {"Al3": "N13 1.88, N17 1.89, N15 2.00, O126 1.90", "H125": "H127 0.76", "O126": "Al6 1.86, Al1 1.87, Al3 1.90", "H127": "H125 0.76"}, "bader_charges_e": {"Al3": 2.52, "H125": 0.0, "O126": -1.7, "H127": -0.02}, "gap_eV": {"r²SCAN+rVV10": 4.24, "HSE06-D3(BJ)": 5.02}, "dipole_e_Å": 0.05}, {"state": "the surface after the step", "is": "a minimum", "lengths_Å": {"O126–Al3": 1.87}, "bonded_neighbours_Å": {"Al3": "N13 1.87, N17 1.88, N15 1.98, O126 1.87", "O126": "Al6 1.87, Al3 1.87, Al1 1.89"}, "bader_charges_e": {"Al3": 2.5, "O126": -1.7}, "gap_eV": {"r²SCAN+rVV10": 4.22, "HSE06-D3(BJ)": 4.99}, "band_edges_from_the_vacuum_eV": {"r²SCAN+rVV10": {"highest_filled": -7.79, "lowest_empty": -3.57}, "HSE06-D3(BJ)": {"highest_filled": -8.3, "lowest_empty": -3.31}}, "dipole_e_Å": -0.06}, {"state": "the leaving gas", "is": "a molecule of H₂", "lengths_Å": {"H127–H125": 0.74}, "stiff_vibrations_per_cm": [4431], "bonded_neighbours_Å": {"H125": "H127 0.74", "H127": "H125 0.74"}, "bader_charges_e": {"H125": 0.0, "H127": 0.0}, "homo_lumo_gap_eV": {"r²SCAN+rVV10": 10.91, "HSE06-D3(BJ)": 11.49}}]}, "structures": {"about": "Positions in Å of the reacting groups and the atoms that hold them, with the vacuum along +z. The slab is periodic in its plane, so two bonded atoms may be printed a cell apart. The minima and saddles are r²SCAN+rVV10's.", "the path's start": "Al1 3.56 0.17 16.04; Al3 0.87 1.55 16.14; Al6 3.55 2.91 16.05; N13 1.78 0.01 15.47; N15 -0.91 1.54 15.44; N17 1.78 3.09 15.45; H125 0.71 1.63 17.73; O126 3.30 1.55 17.36; H127 2.60 1.55 18.04", "the saddle": "Al1 3.53 0.21 16.08; Al3 0.99 1.55 16.05; Al6 3.52 2.88 16.08; N13 1.76 -0.03 15.41; N15 -0.85 1.55 15.50; N17 1.77 3.13 15.41; H125 0.75 1.56 17.82; O126 2.99 1.55 17.24; H127 1.63 1.56 17.78", "the path's end": "Al1 3.49 0.20 16.05; Al3 1.13 1.55 16.12; Al6 3.48 2.89 16.05; N13 1.74 -0.06 15.37; N15 -0.79 1.56 15.55; N17 1.75 3.16 15.36; H125 0.04 1.32 18.09; O126 2.75 1.56 17.11; H127 0.70 1.65 18.25"}, "notes_on_the_results": {"doubts": ["As relaxed, the surface differs from the surface as it was built and described: it has gained 1 Al–O bond.", "The search met a form of the surface 0.38 eV below the one that it began from, and energies count from the lower. A state that doesn't share that form may be too high by about as much."]}, "run_times": ["relaxations with the learned potential PET-MAD and D3(BJ) (127 atoms): 61 s on 8 vCPUs (AMD EPYC).", "search for the step's paths with the learned potential PET-MAD and D3(BJ) (127 atoms): 1,255 s on 16 vCPUs (AMD EPYC).", "r²SCAN+rVV10 relaxation in our DFT code, with the learned potential PET-MAD choosing the steps, 4 runs (125 to 127 atoms): 43 to 163 s each on 16 vCPUs (AMD EPYC, Intel Xeon).", "r²SCAN+rVV10 single point in our DFT code, with a search for lower electronic states, 8 runs (125 to 127 atoms): 78 to 506 s each on 16 vCPUs (AMD EPYC, Intel Xeon, Intel Xeon Platinum 8488C).", "r²SCAN+rVV10 search for saddles and their ends in our DFT code, with the learned potential PET-MAD choosing the steps (127 atoms): 1,365 s on 16 vCPUs (AMD EPYC).", "search for the lowest product with the learned potential PET-MAD and D3(BJ) (127 atoms): 313 s on 16 vCPUs (AMD EPYC).", "r²SCAN+rVV10 relaxation of a molecule in our DFT code, with the learned potential PET-MAD choosing the steps (2 atoms): 22 s on 8 vCPUs (Intel Xeon).", "r²SCAN+rVV10 single point of a molecule in our DFT code, with a search for lower electronic states (2 atoms): 34 s on 8 vCPUs (Intel Xeon).", "rev-vdW-DF2 single point of a molecule in our DFT code, with a search for lower electronic states (2 atoms): 19 s on 8 vCPUs (Intel Xeon).", "RPBE single point of a molecule in our DFT code, with a search for lower electronic states (2 atoms): 9 s on 8 vCPUs (Intel Xeon).", "HSE06-D3(BJ) single point of a molecule in our DFT code, with a search for lower electronic states (2 atoms): 17 s on 8 vCPUs (Intel Xeon).", "ωB97M-V single point of a molecule in our DFT code, with a search for lower electronic states (2 atoms): 50 s on 8 vCPUs (Intel Xeon).", "rev-vdW-DF2 single point in our DFT code, with a search for lower electronic states (127 atoms): 57 s on 16 vCPUs (AMD EPYC).", "RPBE single point in our DFT code, with a search for lower electronic states (127 atoms): 44 s on 16 vCPUs (AMD EPYC).", "HSE06-D3(BJ) single point in our DFT code, with a search for lower electronic states (127 atoms): 20 s on one H100.", "ωB97M-V single point in our DFT code, with a search for lower electronic states (127 atoms): 46 s on one H100.", "rev-vdW-DF2 single points on 3 structures in our DFT code, with a search for lower electronic states (127 atoms): 359 s on 16 vCPUs (AMD EPYC).", "RPBE single points on 3 structures in our DFT code, with a search for lower electronic states (127 atoms): 134 s on 16 vCPUs (AMD EPYC).", "HSE06-D3(BJ) single points on 3 structures in our DFT code, with a search for lower electronic states (127 atoms): 1,158 s on 16 vCPUs (AMD EPYC).", "ωB97M-V single points on 3 structures in our DFT code, with a search for lower electronic states (127 atoms): 154 s on one H100.", "r²SCAN+rVV10 force constants by finite differences in our DFT code, 4 runs (125 to 127 atoms): 411 to 775 s each on 16 vCPUs (AMD EPYC, Intel Xeon).", "r²SCAN+rVV10 force constants by finite differences in our DFT code (2 atoms): 43 s on 8 vCPUs (Intel Xeon)."]}